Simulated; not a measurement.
{"formula": "LaNiIrAs2", "space_group": "P4/nmm", "property": "electric field gradients and quadrupole couplings", "method": {"name": "r²SCAN", "program": "our DFT code", "known_error": "These runs use's own PAW data, which differ from the ground state's."}, "notes": ["The gradients are for atoms at rest. Vzz is the tensor's principal value of largest size. A coupling is the size of eQVzz/h, for the isotope's tabulated quadrupole moment Q (Stone, IAEA, INDC(NDS)-0833, 2021). A site's number counts its element's sites in the structure's order.", "Spin–orbit coupling is left out, which can move the gradients at and beside Ir. In our tests it moved some heavy elements' by next to nothing, and Bi's in Bi₂Se₃ by over half."], "caution": "Some of these results are doubtful; see the notes after them.", "structure": {"origin_choice": 2, "cell": {"a": 4.338, "c": 9.642}, "sites": [["La", "2c", 0.25, 0.25, 0.2442], ["Ni", "2a", 0.75, 0.25, 0], ["Ir", "2c", 0.25, 0.25, 0.6188], ["As", "2b", 0.75, 0.25, 0.5], ["As", "2c", 0.25, 0.25, 0.8788]], "relaxed_in": "r²SCAN", "starting_structure": "a calculated one, made by putting other elements into a structure from the Materials Project or the Crystallography Open Database and relaxing it with the learned potential PET-OMat"}, "values": {"sites": {"La": {"Vzz_1e21_V_per_m2": 2.72, "asymmetry": 0.0, "isotope": "139La", "quadrupole_coupling_size_MHz": 13.5, "highest_NQR_line_MHz": 2.9}, "Ni": {"Vzz_1e21_V_per_m2": -0.99, "asymmetry": 0.0, "isotope": "61Ni", "quadrupole_coupling_size_MHz": 3.88, "highest_NQR_line_MHz": 1.94}, "Ir": {"Vzz_1e21_V_per_m2": -7.71, "asymmetry": 0.0, "Vzz_axis": "along c (towards a neighbouring As)", "isotope": "191Ir", "quadrupole_coupling_size_MHz": 152, "highest_NQR_line_MHz": 76.1}, "As1": {"Vzz_1e21_V_per_m2": -6.43, "asymmetry": 0.0, "isotope": "75As", "quadrupole_coupling_size_MHz": 48.4, "highest_NQR_line_MHz": 24.2}, "As2": {"Vzz_1e21_V_per_m2": 3.02, "asymmetry": 0.0, "isotope": "75As", "quadrupole_coupling_size_MHz": 22.7, "highest_NQR_line_MHz": 11.4}}}, "ground_state": {"method": "r²SCAN", "program": "our DFT code", "energy_above_hull_meV_per_atom": 8, "magnetic_order": "none"}, "notes_on_the_results": {"notes": ["By Löwdin's projections in our DFT code, Ir's d orbitals hold 8.08 electrons, and dxy + dx²−y² − (dxz + dyz)/2 − dz² is −0.14, with z along the axis of Vzz. These counts move charge from anions to cations, so they compare only between sites with like neighbours, and to about 0.03 electron. A positive imbalance makes Vzz more positive, but uneven p orbitals, which aren't counted, often outweigh it.", "The gradient at Ir is less sure than the known error says.", "The gradient at Ni is less sure than the known error says. In our repeats of gradients over 0.3 × 10²¹ V/m² that passed our other checks, our DFT code's and VASP's sizes differed by over a quarter at 17 of 48 sites of Ni, against 4% of the sites of most other elements.", "At La, Ni, As1 and As2, a coarser mesh of k-points may change the gradient by up to a quarter, or by 0.04 × 10²¹ V/m² where it is small."]}, "run_times": {"this_property": ["Our DFT code, r²SCAN single point with electric field gradients (10 atoms, 2,250 k-points): 1.9 min on 4 vCPUs (Intel Xeon).", "Our DFT code, r²SCAN single point with electric field gradients on a coarser k-mesh as a check (10 atoms, 1,024 k-points): 2.5 min on 4 vCPUs (Intel Xeon).", "Our DFT code, r²SCAN single point (10 atoms, 486 k-points): 31 s on 4 vCPUs (AMD EPYC).", "Together these used 20 vCPU-minutes."]}}